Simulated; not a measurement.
{"formula": "TlHfTaO6", "space_group": "P4_2nm", "property": "Bader charges", "method": {"name": "r²SCAN, with Bader's analysis of the density", "program": "our DFT code", "known_error": "In our tests on over 100 crystals, our DFT code's and VASP's mean charges of an element differed by 0.01 e in the median, and by about 0.3 e at most, in perchlorates, where our DFT code's match a calculation with all the electrons."}, "notes": ["A Bader charge is not an oxidation state: in a salt it's usually smaller, and in an alloy it also counts how the atoms share the space.", "Our own script averages the atoms' charges, and gives any maximum of the density on a bond between two like atoms of a non-metal or metalloid to those atoms.", "The values leave out spin–orbit coupling.", "The remaining notes are on the crystal's structure and ground state.", "The gap in r²SCAN is typically 20 to 30% too narrow, by our tests."], "structure": {"cell": {"a": 4.886, "c": 9.714}, "sites": [["Tl", "2a", 0, 0, 0], ["Hf", "2a", 0, 0, 0.3309], ["Ta", "2a", 0, 0, 0.6665], ["O", "4c", 0.1811, 0.1811, 0.505], ["O", "4c", 0.201, 0.201, 0.8124], ["O", "4c", 0.2128, 0.2128, 0.1788]], "relaxed_in": "r²SCAN", "starting_structure": "a calculated one from the Alexandria database"}, "values": {"mean_charges_e": {"Tl": 1.72, "Hf": 2.76, "Ta": 3.07, "O": -1.26}, "mean_basin_volumes_Å3": {"Tl": 15.2, "Hf": 10.1, "Ta": 9.1, "O": 13.6}}, "ground_state": {"method": "r²SCAN", "program": "our DFT code", "energy_above_hull_meV_per_atom": 50, "magnetic_order": "none"}, "run_times": {"this_property": ["Our DFT code, r²SCAN single point with Bader charges (18 atoms, 192 k-points): 60 s on 4 vCPUs (Intel Xeon)."]}}